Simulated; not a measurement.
{"formula": "CsVMo2O8", "space_group": "P-3m1", "property": "refractive index and optical absorption", "method": {"name": "r²SCAN+U by independent particles, moved to HSE06's gap, without excitons, local fields, phonons or spin–orbit coupling", "program": "dft", "known_error": "We have no test on magnets, and in our tests on 54 other crystals with direct gaps over 1.2 eV, it missed the refractive index measured below the gap by 3% on average."}, "notes": ["The onsets share the error of HSE06's gap. In our tests on seven magnetic oxides of Ti or V, HSE06's gap was 0.9 to 2.2 eV wider than the measured one.", "The remaining notes are on the crystal's structure and ground state.", "In our tests on oxides, the gap in r²SCAN with a U missed measured ones by 0.5 eV on average, and was about as often too wide as too narrow.", "r²SCAN+U can choose the wrong magnetic order, or give one to a crystal that really has none."], "caution": "Some of these results are doubtful; see the notes after them.", "values": {"refractive_index_at_long_wavelengths": 1.88, "electronic_permittivity": 3.55, "refractive_index_at_589_nm": 1.94, "refractive_index_at_589_nm_by_polarisation": {"across c": 1.96, "along c": 1.92}, "birefringence_at_long_wavelengths": 0.017, "birefringence_at_589_nm": 0.036, "abbe_number": null, "onset_of_direct_absorption_at_1_per_μm_eV": 2.93, "onset_above_band_gap_eV": 0.19, "onset_of_direct_absorption_at_10_per_μm_eV": 3.9, "direct_absorption_at_589_nm_per_μm": 0, "efficiency_of_an_ideal_solar_cell_0.5_μm_thick_by_direct_absorption_percent": 3.1}, "structure": {"cell": {"a": 5.716, "c": 8.041}, "sites": [["Cs", "1a", 0, 0, 0], ["V", "1b", 0, 0, 0.5], ["Mo", "2d", "1/3", "2/3", 0.2863], ["O", "2d", "1/3", "2/3", 0.072], ["O", "6i", 0.1625, 0.8375, 0.3554]], "relaxed_in": "r²SCAN+U (U = 1 eV on V and 2.7 eV on Mo)", "starting_structure": "a measured one from the Crystallography Open Database"}, "ground_state": {"method": "r²SCAN+U", "program": "dft", "energy_above_hull_meV_per_atom": 5, "magnetic_order": "antiferromagnetic"}, "notes_on_the_results": {"notes": ["Every transition is moved up by 1.38 eV, which makes the least direct gap 2.74 eV, as in HSE06. That is also its band gap.", "The transition across r²SCAN+U's least direct gap is forbidden or nearly so: its Kane energy 2|p|²/m is under 0.01 eV. No transition at that point up to 3.0 eV higher has a mean Kane energy of 1 eV.", "Some polarisation reaches 1 per μm at 2.77 eV, but from 3.14 to 3.51 eV none does, and only at 3.84 eV do they all. By axis, it is first reached at 2.88 eV across c and 3.72 eV along c. In between, the strongest absorption falls back to 0.00 per μm, at 3.38 eV.", "Up to 10 eV, the mean ε₂, smoothed, has peaks of 1.8 at 4.1 eV, 1.5 at 5.3 eV, 5.9 at 6.6 eV and 3.1 at 9.4 eV.", "The mean index rises by 0.0525 from 656 to 486 nm, for an Abbe number of 18.0, which doesn't count, since the crystal absorbs at or near those wavelengths.", "Sunlight (AM1.5G) offers 3.6 mA/cm² above the band gap of 2.74 eV, of which a film 500 nm thick on a mirror, with no reflection at its front, absorbs 1.4. With only the radiative loss of a perfect absorber with that gap, a film's efficiency would be 3.1%. That is as uncertain as the absorption near the edge.", "The shift exceeds the gap that it corrects, so the strength of the absorption near the edge is uncertain. Where that absorption is strong, the index is uncertain too, even at long wavelengths. In a magnet one shift for all transitions is crude, and those within an ion's own shell, which colour many such crystals, are missing. Its magnetic order, with its orbitals, has less symmetry than the given structure, and so adds to any difference between polarisations. Domains, or warmth, would average that part out.", "The order of its spins splits polarisations that the given structure makes alike, so the spread of the onsets is unsure, and the birefringence may owe something to that order.", "A weaker band lies below the main absorption, and the onset at 1 per μm may be either's."]}, "run_times": {"this_property": ["HSE06 single point with band energies (24 atoms, 30 k-points, bands at 5 k-points, spin-polarised): 89 s on 16 vCPUs (AMD EPYC).", "r²SCAN+U single point with independent-particle optics, 2 runs (24 atoms, 96 k-points, spin-polarised): 27 s (1 k-point for the optics, 64 empty bands) and 53 min (119 empty bands) on 16 vCPUs (AMD EPYC).", "Together these used 15 vCPU-hours."]}}